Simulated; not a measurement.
{"formula": "Sc3TiC2Se2", "space_group": "P3m1", "property": "orbital make-up of the electronic states", "method": {"name": "r²SCAN, with Löwdin's projections of the states", "program": "our DFT code", "known_error": "In our tests on 61 crystals, our DFT code and VASP agreed within 0.05 eV on a centre and 1 point on a share nine times in ten, but another choice of orbitals often changes a share by 10 to 60% of itself, and typically moves a centre by 0.1 eV, or by 0.3 for an early metal's d and 0.7 for a metal's p."}, "notes": ["Our DFT code projects the states on free atoms' orbitals, made orthogonal by Löwdin's method, and our own script averages over energy, so counts and shares are approximate.", "A shell's centre is the mean energy of the middle 80% of its filled states, over all its element's atoms, and its marks are the means around their 10% and 90% points. Its count includes its share of the bonds, so a formally empty shell has one too.", "Energies are from the Fermi level, and states are counted down to −17 eV. A shell may have gaps between its marks, so its centre is a mean and needn't be a level. Weight in a distant band can pull a mark far out, and the centre too.", "Densities of states are of both spins, and are converged to about 5%, except beside narrow peaks and in dips. Those at the Fermi level are averaged over about 0.1 eV, so beside a steep edge they take in its tail.", "The rest of the states lies in shells that aren't named, such as most elements' outer s, or in no orbital, as between the atoms. Most metals' empty p shells aren't projected on, so their neighbours' counts and shares take in part of that weight.", "The d shell of Sc is wide enough to take in part of the neighbours' states, so its weight in the filled states and at the Fermi level can be too high.", "These states are calculated without spin–orbit coupling, which would split Se 4p."], "values": {"filled_shells": {"Sc 3d": {"electrons_per_atom": 1.8, "centre_eV": null, "lower_mark_eV": null, "upper_mark_eV": -1.0}, "Ti 3d": {"electrons_per_atom": 2.7, "centre_eV": -2.92, "lower_mark_eV": -7.2, "upper_mark_eV": -0.4}, "C 2p": {"electrons_per_atom": 3.5, "centre_eV": -2.47, "lower_mark_eV": -4.0, "upper_mark_eV": -1.6}, "Se 4p": {"electrons_per_atom": 4.7, "centre_eV": -4.06, "lower_mark_eV": -5.8, "upper_mark_eV": -1.9}}, "states_at_the_fermi_level_per_eV_per_atom": 0.35, "mean_states_per_eV_per_atom_in_ranges_from_the_fermi_level": {"−1.5 to 0 eV": 0.18, "−0.3 to 0 eV": 0.24, "0 to 0.3 eV": 0.43, "0 to 1.5 eV": 0.45}, "shares_at_the_fermi_level_percent": {"Sc 3d": 50, "Ti 3d": 38, "Se 4p": 4, "C 2p": 4, "the rest": 4}, "states_at_the_fermi_level_per_eV_per_atom_of_its_element": {"Sc 3d": 0.47, "Ti 3d": 1.06, "C 2p": 0.058, "Se 4p": 0.059}}, "structure": {"cell": {"a": 3.436, "c": 12.16}, "sites": [["Sc", "1a", 0, 0, 0], ["Sc", "1a", 0, 0, 0.3076], ["Sc", "1b", "1/3", "2/3", 0.5068], ["Ti", "1b", "1/3", "2/3", 0.8096], ["C", "1c", "2/3", "1/3", 0.4093], ["C", "1c", "2/3", "1/3", 0.8955], ["Se", "1a", 0, 0, 0.6668], ["Se", "1b", "1/3", "2/3", 0.1529]], "relaxed_in": "r²SCAN", "starting_structure": "a calculated one from the Open Quantum Materials Database"}, "ground_state": {"method": "r²SCAN", "program": "our DFT code", "energy_above_hull_meV_per_atom": 98, "magnetic_order": "none"}, "notes_on_the_results": {"notes": ["Part of Sc 3d lies far down, among the s bands, which pull its lower mark down to −8.8 eV, and can pull its centre too, which comes out at −3.06 eV, so neither is given as a value.", "Within 1.5 eV of the Fermi level the density of states, per eV and atom and averaged over about 0.1 eV, is highest (0.81) at the upper end of that range. Within 1.5 eV of the Fermi level it is lowest (0.071) at −0.90 eV."]}, "run_times": {"this_property": ["Our DFT code, r²SCAN single point with density of states (8 atoms, 432 k-points, 2,904-point k-mesh for the density of states): 27 s on 16 vCPUs (AMD EPYC)."]}}